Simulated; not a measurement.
{"formula": "Fe3(AsO4)2(O2)4", "space_group": "P1", "property": "relaxed structure and formation energy", "method": {"name": "r²SCAN+U (U = 2.5 eV on Fe)", "program": "dft", "known_error": "On oxides and halides with a U in our tests, it missed measured formation enthalpies by 0.03 eV per atom and volumes by 1% on average. Its competing phases and elements may have used any of our builds. Put on one zero, their energies agreed within 0.13 meV per atom in nine of ten, but about one magnetic run in fifty ended in another state."}, "notes": ["The hull is built from a list of measured and predicted phases of these elements, in the same method. Most of those were relaxed by a learned potential and then loosely by DFT, which in a few left the potential's cell as it was.", "The energies of the metals with a U, and of O₂, F₂ and Cl₂, each have a shift that is fitted to measured formation enthalpies.", "A label such as Fe1 counts that element's sites, in the structure's order.", "The formation energy is relative to Fe's fitted energy, black As (not its usual form) and O₂'s fitted energy.", "Our list of phases has no other structure of this formula, so none was compared.", "Its gap is called direct or indirect in the zone of the magnetic cell, which is twice as large as the crystal's primitive cell and folds its bands.", "In our tests on oxides, the gap in r²SCAN with a U missed measured ones by 0.5 eV on average, and was about as often too wide as too narrow.", "r²SCAN+U can choose the wrong magnetic order, or give one to a crystal that really has none."], "caution": "Some of these results are doubtful; see the notes after them.", "structure": {"cell": {"a": 4.714, "b": 7.963, "c": 8.024, "alpha": 81.49, "beta": 77.19, "gamma": 75.34}, "sites": [["Fe", "1a", 0, 0, 0], ["Fe", "1a", 0.227, 0.7019, 0.774], ["Fe", "1a", 0.6902, 0.35, 0.3851], ["As", "1a", 0.5722, 0.0124, 0.7049], ["As", "1a", 0.6532, 0.6912, 0.0702], ["O", "1a", 0.0057, 0.4214, 0.4777], ["O", "1a", 0.0748, 0.7922, 0.4335], ["O", "1a", 0.1563, 0.3267, 0.3555], ["O", "1a", 0.1611, 0.9131, 0.3471], ["O", "1a", 0.3028, 0.1123, 0.858], ["O", "1a", 0.3294, 0.766, 0.9901], ["O", "1a", 0.4125, 0.5068, 0.6139], ["O", "1a", 0.4982, 0.8396, 0.6395], ["O", "1a", 0.5327, 0.4628, 0.7505], ["O", "1a", 0.5744, 0.5501, 0.2405], ["O", "1a", 0.6468, 0.1512, 0.5326], ["O", "1a", 0.6799, 0.2334, 0.0428], ["O", "1a", 0.7304, 0.8624, 0.1372], ["O", "1a", 0.8391, 0.1943, 0.1638], ["O", "1a", 0.8955, 0.9392, 0.7861], ["O", "1a", 0.9205, 0.5921, 0.9159]], "relaxed_in": "r²SCAN+U (U = 2.5 eV on Fe)", "before_relaxation": {"source": "a calculated one from the Alexandria database", "space_group": "P-1", "cell": {"a": 4.962, "b": 7.982, "c": 8.17, "alpha": 93.29, "beta": 101.27, "gamma": 107.34}, "sites": [["Fe", "1a", 0, 0, 0], ["Fe", "2i", 0.0482, 0.6533, 0.4042], ["As", "2i", 0.3328, 0.3511, 0.3104], ["O", "2i", 0.0325, 0.837, 0.2304], ["O", "2i", 0.1648, 0.2456, 0.4581], ["O", "2i", 0.2422, 0.5371, 0.2644], ["O", "2i", 0.2665, 0.2115, 0.1313], ["O", "2i", 0.2699, 0.9006, 0.3536], ["O", "2i", 0.286, 0.5891, 0.6157], ["O", "2i", 0.3126, 0.8601, 0.982], ["O", "2i", 0.3246, 0.9648, 0.8682]]}}, "values": {"formation_energy_eV_per_atom": -0.947, "energy_above_hull_meV_per_atom": 137, "band_gap_eV": 1.8, "gap_is_direct": false, "least_direct_gap_eV": 1.85, "density_g_per_cm3": 3.37, "volume_Å3_per_atom": 13.46, "magnetic_order": "antiferromagnetic", "kind_of_order_is_decided_in_this_method": true, "net_moment_μB_per_formula_unit": 0.0, "dimensions_of_bonding": 3, "is_polar": true, "nearest_neighbours_Å": {"O–O": 1.2, "As–O": 1.67, "Fe–O": 1.86}, "neighbours": {"Fe1 and Fe2": "6 O at 1.94 to 2.12 Å", "Fe3": "7 O (6 at 1.86 to 2.33 and 1 at 2.63 Å) [3 more O at 3.04 to 3.07 Å]", "As1 and As2": "4 O at 1.67 to 1.72 Å [AsO₄ tetrahedron, angles 106 to 115°]", "O1, O9 and O12": "1 O at 1.29 to 1.31 Å and 1 Fe at 2.03 to 2.10 Å (O–O–Fe 70 to 76°)", "O2 and O4": "1 O at 1.20 Å", "O3": "1 O at 1.29 Å and 2 Fe at 2.12 and 2.63 Å", "O5, O8, O10, O11, O13 and O16": "1 As at 1.67 to 1.69 Å and 1 Fe at 1.86 to 1.94 Å (As–O–Fe 123 to 164°)", "O6 and O15": "1 As at 1.72 Å and 2 Fe at 2.04 to 2.12 Å", "O7": "1 O at 1.31 Å and 2 Fe at 2.06 and 2.33 Å", "O14": "1 O at 1.31 Å and 2 Fe at 2.06 and 2.20 Å"}, "shortest_distances_of_other_pairs_Å": {"Fe–Fe": 3.03}, "lowest_mixture_of_other_formulas": [{"formula": "FeAsO4", "space_group": "Pbcn", "share_of_atoms": 0.571, "formation_energy_eV_per_atom": -1.542, "structure_is_from": "our own calculations"}, {"formula": "O2", "share_of_atoms": 0.309}, {"formula": "Fe2O3", "space_group": "R-3c", "share_of_atoms": 0.119, "formation_energy_eV_per_atom": -1.703, "structure_is_from": "the Materials Project"}], "energy_above_that_mixture_meV_per_atom": 137}, "notes_on_the_results": {"notes": ["A learned potential took the first steps in at least one of the crystal's relaxations, and DFT finished the one that gave this structure. No distortion of lower symmetry was looked for, except any that an order of spins or orbitals brings, so the crystal may be unstable against one.", "The crystal's relaxation began in space group P-1 with 21 atoms in the primitive cell, and didn't keep that symmetry.", "Through their 6 O, Fe1 and Fe2 each share an edge with 1 Fe, and corners with 1 Fe (Fe–O–Fe 163 to 166°) and 4 As. Through its 7 O, Fe3 shares corners with 4 Fe and 2 As. Through its 4 O, each As shares corners with 5 Fe.", "The FeAsO₄ in the mixture lies 3 meV per atom below a measured form, which is in space group P2_1/c (COD 1544550).", "The crystal holds O₂ or O₃ units that are hardly reduced. They gain from oxygen's fitted energy without having reacted, so it looks more stable than it is.", "Occupations of the d shells' natural orbitals, out of 1 for each spin, with U = 2.5 eV on Fe: Fe3, majority 1.00, 0.99 × 3, 0.98 and minority 0.46, 0.20, 0.11, 0.10, 0.09; Fe1, majority 1.00 × 2, 0.99 × 3 and minority 0.35, 0.24, 0.11, 0.09, 0.07; Fe2, majority 1.00 × 2, 0.99 × 3 and minority 0.38, 0.23, 0.10, 0.09, 0.07."]}, "run_times": {"relaxation_and_ground_state": ["The learned potential PET-OMat, first guess at the structure, which DFT may not use (21 atoms): 12 s on 4 vCPUs (AMD EPYC).", "r²SCAN+U single point, 51 runs: from 11 s (21 atoms, 40 k-points, spin-polarised) to 77 s (42 atoms, 80 k-points, spin-polarised) on 16 vCPUs, summing to 24 min.", "r²SCAN+U search for the lowest filling of the orbitals (21 atoms, 12 k-points, spin-polarised, light settings): 86 s on 4 vCPUs (Intel Xeon).", "r²SCAN+U relaxation, 15 runs (spin-polarised): from 20 s (21 atoms, 40 k-points, 7 steps) to 6.9 min (21 atoms, 72 k-points, 27 steps) on 16 vCPUs, summing to 31 min.", "r²SCAN+U single point, 2 runs (spin-polarised, light settings): 64 s (21 atoms, 108 k-points) and 66 s (42 atoms, 56 k-points) on 16 vCPUs (AMD EPYC).", "r²SCAN+U single point, 77 runs (spin-polarised, light settings): from 25 s (21 atoms, 24 k-points) to 3.5 min (42 atoms, 12 k-points) on 4 vCPUs (Intel Xeon), summing to 75 min.", "r²SCAN+U single point, 46 runs (spin-polarised): from 10 s (21 atoms, 32 k-points, light settings) to 94 s (42 atoms, 80 k-points) on 16 vCPUs (Intel Xeon), summing to 30 min.", "r²SCAN+U relaxation, 6 runs (spin-polarised): from 49 s (21 atoms, 140 k-points, 2 steps) to 5.7 min (42 atoms, 20 k-points, 2 steps) on 16 vCPUs (Intel Xeon), summing to 15 min.", "r²SCAN+U single point with band energies, 2 runs (42 atoms, 80 k-points, spin-polarised): 3.0 min (bands at 29 k-points) and 4.8 min (bands at 79 k-points) on 16 vCPUs (Intel Xeon).", "Together these used 34 vCPU-hours."]}}